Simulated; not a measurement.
{"formula": "C26H16N6", "space_group": "P-1", "property": "electric field gradients and quadrupole couplings", "method": {"name": "r²SCAN+rVV10", "program": "dft", "known_error": "In our tests on 74 crystals, 83 quadrupole couplings of various elements lay typically 10% from the measured ones, and within 25% four times in five, though small ones can be far off."}, "notes": ["The gradients are for atoms at rest. Vzz is the tensor's principal value of largest size. A coupling is the size of eQVzz/h, for the isotope's tabulated quadrupole moment Q (Stone, IAEA, INDC(NDS)-0833, 2021). A site's number counts its element's sites in the structure's order.", "Our tests had no ²H, and no ¹⁴N in a molecule. Where water or a CH₃, NH₃ or NH₄ group turns, a measured coupling is an average, and can be far smaller.", "The remaining notes are on the crystal's structure and ground state.", "In a crystal of molecules, the gap in r²SCAN+rVV10 was typically 35 to 45% narrower than by G₀W₀ in our tests."], "caution": "Some of these results are doubtful; see the notes after them.", "structure": {"cell": {"a": 7.33, "b": 7.395, "c": 10.785, "alpha": 105, "beta": 92.47, "gamma": 115.29}, "sites": [["C", "2i", 0.0291, 0.2154, 0.1231], ["C", "2i", 0.0693, 0.9566, 0.7113], ["C", "2i", 0.0728, 0.5954, 0.4048], ["C", "2i", 0.0809, 0.1514, 0.2241], ["C", "2i", 0.137, 0.4978, 0.5948], ["C", "2i", 0.1477, 0.6903, 0.3067], ["C", "2i", 0.1743, 0.8279, 0.9118], ["C", "2i", 0.1849, 0.3274, 0.0468], ["C", "2i", 0.21, 0.5939, 0.4999], ["C", "2i", 0.272, 1.0015, 0.7473], ["C", "2i", 0.324, 0.936, 0.8474], ["C", "2i", 0.3948, 0.4066, 0.1088], ["C", "2i", 0.4245, 0.6939, 0.5006], ["H", "2i", 0.027, 1.0054, 0.6328], ["H", "2i", 0.1629, 0.223, 0.9486], ["H", "2i", 0.1656, 0.4603, 0.0335], ["H", "2i", 0.2148, 0.7775, 0.99], ["H", "2i", 0.2382, 0.1837, 0.2525], ["H", "2i", 0.2417, 0.4973, 0.6687], ["H", "2i", 0.3888, 0.0872, 0.6979], ["H", "2i", 0.4813, 0.9678, 0.874], ["N", "2i", 0.2093, 0.7665, 0.2266], ["N", "2i", 0.4011, 0.2227, 0.4986], ["N", "2i", 0.4396, 0.5316, 0.8394]], "relaxed_in": "r²SCAN+rVV10", "starting_structure": "a measured one from the Crystallography Open Database"}, "values": {"sites": {"C1": {"Vzz_1e21_V_per_m2": 2.3, "asymmetry": 0.94}, "C2": {"Vzz_1e21_V_per_m2": 3.1, "asymmetry": 0.12}, "C3": {"Vzz_1e21_V_per_m2": -1.91, "asymmetry": 0.51}, "C4": {"Vzz_1e21_V_per_m2": 2.84, "asymmetry": 0.12}, "C5": {"Vzz_1e21_V_per_m2": 3.59, "asymmetry": 0.46}, "C6": {"Vzz_1e21_V_per_m2": -3.3, "asymmetry": 0.05}, "C7": {"Vzz_1e21_V_per_m2": 2.82, "asymmetry": 0.15}, "C8": {"Vzz_1e21_V_per_m2": 2.01, "asymmetry": 0.44}, "C9": {"Vzz_1e21_V_per_m2": -1.93, "asymmetry": 0.49}, "C10": {"Vzz_1e21_V_per_m2": 3.21, "asymmetry": 0.02}, "C11": {"Vzz_1e21_V_per_m2": 3.2, "asymmetry": 0.07}, "C12": {"Vzz_1e21_V_per_m2": -3.96, "asymmetry": 0.03}, "C13": {"Vzz_1e21_V_per_m2": -3.32, "asymmetry": 0.04}, "H1": {"Vzz_1e21_V_per_m2": 2.89, "asymmetry": 0.04, "isotope": "2H", "quadrupole_coupling_size_MHz": 0.2, "highest_NQR_line_MHz": 0.152}, "H2": {"Vzz_1e21_V_per_m2": 2.64, "asymmetry": 0.04, "isotope": "2H", "quadrupole_coupling_size_MHz": 0.182, "highest_NQR_line_MHz": 0.139}, "H3": {"Vzz_1e21_V_per_m2": 2.71, "asymmetry": 0.06, "isotope": "2H", "quadrupole_coupling_size_MHz": 0.188, "highest_NQR_line_MHz": 0.143}, "H4": {"Vzz_1e21_V_per_m2": 2.83, "asymmetry": 0.07, "isotope": "2H", "quadrupole_coupling_size_MHz": 0.196, "highest_NQR_line_MHz": 0.151}, "H5": {"Vzz_1e21_V_per_m2": 2.85, "asymmetry": 0.07, "isotope": "2H", "quadrupole_coupling_size_MHz": 0.197, "highest_NQR_line_MHz": 0.151}, "H6": {"Vzz_1e21_V_per_m2": 2.57, "asymmetry": 0.09, "isotope": "2H", "quadrupole_coupling_size_MHz": 0.177, "highest_NQR_line_MHz": 0.137}, "H7": {"Vzz_1e21_V_per_m2": 2.9, "asymmetry": 0.04, "isotope": "2H", "quadrupole_coupling_size_MHz": 0.2, "highest_NQR_line_MHz": 0.152}, "H8": {"Vzz_1e21_V_per_m2": 2.88, "asymmetry": 0.05, "isotope": "2H", "quadrupole_coupling_size_MHz": 0.199, "highest_NQR_line_MHz": 0.152}, "N1": {"Vzz_1e21_V_per_m2": -8.48, "asymmetry": 0.07, "Vzz_axis": "towards a neighbouring C", "isotope": "14N", "quadrupole_coupling_size_MHz": 4.19, "highest_NQR_line_MHz": 3.22}, "N2": {"Vzz_1e21_V_per_m2": -8.6, "asymmetry": 0.04, "Vzz_axis": "towards a neighbouring C", "isotope": "14N", "quadrupole_coupling_size_MHz": 4.25, "highest_NQR_line_MHz": 3.23}, "N3": {"Vzz_1e21_V_per_m2": -7.84, "asymmetry": 0.05, "Vzz_axis": "towards a neighbouring C", "isotope": "14N", "quadrupole_coupling_size_MHz": 3.87, "highest_NQR_line_MHz": 2.96}}}, "ground_state": {"method": "r²SCAN+rVV10", "program": "dft", "energy_above_hull_meV_per_atom": 300, "magnetic_order": "none"}, "notes_on_the_results": {"notes": ["By Löwdin's projections, N1's p orbital along the axis of Vzz holds 1.49 electrons, and the two across it 1.09 each on average; N2's p orbital along the axis of Vzz holds 1.50 electrons, and the two across it 1.08 each on average; N3's p orbital along the axis of Vzz holds 1.49 electrons, and the two across it 1.13 each on average. These counts move charge from anions to cations, so they compare only between sites with like neighbours, and to about 0.03 electron. In our tests such counts followed large changes of a gradient, but not always those of about 10%.", "Where the asymmetry is near 1, Vzz's sign and axis say little.", "The remaining notes are on the crystal's structure and ground state.", "Its volume ends 9% smaller than in the measured structure from which it began. The calculation leaves out thermal and zero-point expansion."]}, "run_times": {"this_property": ["r²SCAN+rVV10 single point with electric field gradients (48 atoms, 90 k-points): 27 s on 16 vCPUs (AMD EPYC).", "r²SCAN+rVV10 single point (48 atoms, 90 k-points): 36 s on 16 vCPUs (AMD EPYC).", "Together these used 17 vCPU-minutes."]}}